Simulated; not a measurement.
{"molecule": "V(NEtMe)4", "what": "How tetrakis(ethylmethylamido)vanadium ionises, takes up an electron and breaks into ions, in the gas", "formula": "C12H32N4V", "ligands": {"NEtMe": "ethylmethylamido"}, "about": "Each species is calculated as one molecule in vacuum, in its lowest form found. Molecules are chosen to fill series, and some have never been made.", "series": ["The ions of M(NEtMe)4, in the gas", "The ions of VX4, in the gas", "The ions of VCl₄₋ₙ(NEtMe)ₙ, in the gas", "The ions of V(NEtMe)ₙ, in the gas", "Ions by the loss of NEtMe from M(NEtMe)4, in the gas", "Ions by the loss of X from VX4, in the gas", "Ions by the loss of NEtMe from V(NEtMe)ₙ, in the gas"], "method": {"program": "PySCF 2.15.1, with density fitting. Our own code converges most of its orbitals, by direct minimisation, moves the atoms, and does some of its sums in a faster order.", "structures": "Relaxed in ωB97X-D3(BJ) and def2-TZVP (def2-SVP on C and H past 12 atoms), with core potentials beyond Kr, and with diffuse s and p functions for an anion. Differences of its forces gave the harmonic vibrations. Hirshfeld's charges and spins rest on spherical, spin-restricted Hartree–Fock atoms in their ground configurations, with fractional fillings.", "search": "A neutral's shapes, conformers and spins were searched with the learned potential OrbMol-v2, and then with DFT. Each ion was relaxed in its likely spins, first in def2-SVP, from the neutral's structure, from forms that the potential proposed and, with up to 8 atoms, from stretched and bent ones. It's the lowest form that any start reached, even if its bonds changed. Other isomers weren't searched for, and may lie lower.", "energies": "Differences of single points on those structures, with all electrons and scalar relativity (X2C), in x2c-TZVPPall with diffuse s, p and d functions (on H, x2c-TZVPall with a diffuse s). Each electronic state is the lowest found in ωB97X-D3(BJ), and the other methods start from it. Open shells are unrestricted, and so is a singlet where that was found to lower it. The main method is ωB97M-V, whose VV10 term is added after convergence, and B2GP-PLYP is a double hybrid. Each species has the spin that is lowest in ωB97M-V, unless all three other functionals put another lower. PBE0, and r²SCAN more so, tend to spread a hole or an extra electron too widely, which makes such ions too stable. An anion counts only if it holds its electron, in ωB97M-V and at its own structure, since the energy of one that doesn't depends on the basis.", "shared_terms": "Every method's value includes the same spin–orbit shift, from two-component X2C with Boettger's screening, in a split-valence basis, with 30% exact and 70% non-collinear Slater exchange, whose spin part is scaled where a transition metal's spin would otherwise change. In tests that scaling itself lowered a state by up to 0.14 eV (2% of an ionisation energy), and which states had it isn't recorded. The shift can also miss much of a degenerate level's lowering, which matters most in small radicals of heavy metals. Adiabatic values and thresholds are for 0 K, with the same unscaled zero-point energies. Vertical ones have none. An affinity is positive where the anion lies below the neutral.", "neutrals_whose_search_was_refined_in_PBE0-D3(BJ)_in_dft": ["V(NEtMe)4", "V(NEtMe)3", "NEtMe"]}, "checks_against_measurements": ["On 24 measured vertical ionisation energies of transition metals' compounds (d⁰ and d¹⁰ halides and oxides, metallocenes and two carbonyls), ωB97M-V is off by a mean of 0.22 eV (2.3%), which passes the limit of 5% that was set beforehand, as do its trends. It had no case like this one, so this counts as unchecked.", "On 23 measured adiabatic ionisation energies of transition metals' compounds (small oxides, carbonyls, Cp compounds and three monofluorides), ωB97M-V is off by a mean of 0.22 eV (2.9%), which passes the limit of 5% that was set beforehand, as do its trends. It had no case like this one, so this counts as unchecked.", "On 36 measured adiabatic electron affinities of transition metals' compounds (mostly oxides and carbonyls, with only two halides), ωB97M-V is off by a mean of 0.20 eV (9.8%), which passes the limit of 12% that was set beforehand, as do its trends. It had no case like this one, so this counts as unchecked.", "On 14 measured vertical detachment energies (two thirds of them of metal halides' closed-shell anions), ωB97M-V is off by a mean of 0.13 eV (2.7%), but that is too few to judge. It gave no value for 1 more. Its mean signed error is -2.0%, and its largest is 0.22 eV. Its differences between related molecules are 17% off, and 5 of the 5 that are clearly not zero have the right sign. The other methods' mean errors are PBE0-D3(BJ) 11.1% on 14, r²SCAN-D4 15.0% on 14, B2GP-PLYP-D3(BJ) 5.4% on 14, CCSD(T) 1.2% on 14.", "On 16 measured thresholds of dissociative ionisation (of halomethanes, three hydrides and three carbonyls), ωB97M-V is off by a mean of 0.25 eV (2.1%), which passes the limit of 3% that was set beforehand, as do its trends. It had no case like this one, so this counts as unchecked.", "Vertical affinities and the other thresholds have no check of their own."], "check_of_the_search": "120 of these molecules, of up to 25 atoms, were drawn at random and calculated again from other starts, with twice the search. Of 63 main-group ones, 59 kept their ionisation energies and adiabatic affinity within 0.05 eV (about 0.5% of an ionisation energy), and in 1 a value changed by over 0.2 eV or only one search found the ion. Of 57 with a transition metal, 54 kept their ionisation energies and adiabatic affinity within 0.05 eV (about 0.5% of an ionisation energy), and in none a value changed by over 0.2 eV or only one search found the ion.", "check_in_a_second_code": "Psi4 1.11 repeated ωB97M-V's single points for 56 small molecules drawn at random, from its own first guess and with no search for the electronic state. Of 99 adiabatic ionisation energies and affinities, 88 agree within 0.02 eV (about 0.2% of an ionisation energy, or 1% of an affinity), and 9 differ by over 0.1 eV. In 8 of those Psi4's total energies are the higher, as they would be if it stopped in a higher state. The median difference is 0.3 meV. ", "doubts": ["Some of these results are doubtful; see the notes after them."], "ionisation": {"vertical_ionisation_energy": {"eV": {"ωB97M-V": 6.76, "PBE0-D3(BJ)": 6.52, "r²SCAN-D4": 6.1, "B2GP-PLYP-D3(BJ)": 5.67}, "agreement": "They agree on its sign, and span 1.09 eV (16% of ωB97M-V's).", "of_which_eV": {"spin–orbit": 0.0}}, "adiabatic_ionisation_energy": {"eV": {"ωB97M-V": 5.93, "PBE0-D3(BJ)": 5.75, "r²SCAN-D4": 5.34, "B2GP-PLYP-D3(BJ)": 4.87}, "agreement": "They agree on its sign, and span 1.06 eV (18% of ωB97M-V's).", "of_which_eV": {"zero-point": 0.09, "spin–orbit": 0.0}}, "the_ion's_relaxation_from_the_neutral's_structure_in_ωB97M-V_eV": -0.92, "the_orbital_that_is_emptied_in_ωB97M-V": {"percent_on": {"V 3d": 92, "C 2p": 4}, "rms_radius_Å": 1.1, "without_that_electron_it_is_a": "singlet"}}, "attachment": {"adiabatic_electron_affinity": {"eV": {"ωB97M-V": 0.77, "PBE0-D3(BJ)": 0.52, "r²SCAN-D4": 0.28, "B2GP-PLYP-D3(BJ)": 0.2}, "agreement": "They agree on its sign, and span 0.57 eV (74% of ωB97M-V's).", "of_which_eV": {"zero-point": 0.18, "spin–orbit": 0.0}}, "anion's_vertical_detachment_energy": {"eV": {"ωB97M-V": 1.3, "PBE0-D3(BJ)": 1.01, "r²SCAN-D4": 0.64, "B2GP-PLYP-D3(BJ)": 0.61}, "agreement": "They agree on its sign, and span 0.69 eV (53% of ωB97M-V's).", "of_which_eV": {"spin–orbit": 0.0}}, "the_extra_electron's_orbital_in_the_relaxed_anion_in_ωB97M-V": {"percent_on": {"V 3d": 65, "N 2p": 26, "H 1s": 4}, "rms_radius_Å": 1.7, "without_that_electron_it_is_a": "doublet"}, "notes": ["At the neutral's structure, V(NEtMe)4⁻ isn't bound in these calculations, so no vertical affinity is given."]}, "breaking": {"a_threshold_is": "The least energy that an electron has to bring, for two parts at rest in their lowest forms. An ion can appear later than that, since no barrier or rate of breaking is calculated, and attachment happens only at the molecule's resonances, which aren't calculated either. A negative threshold means that the step gives out energy. To break a bond into neutrals or an ion pair, an electron usually has to excite the molecule first, which can take several eV more than the energy given. Only the breaks that are listed were calculated, and another, such as one within a ligand or the loss of H2 or HX, may need less.", "breaks": [{"parts": [{"species": "V(NEtMe)3", "name": "tris(ethylmethylamido)vanadium", "spins": {"V(NEtMe)3": "triplet", "V(NEtMe)3⁺": "doublet", "V(NEtMe)3⁻": "quartet"}, "in_ωB97M-V_eV": {"adiabatic ionisation energy, to V(NEtMe)3⁺ (rearranged)": 5.83, "adiabatic electron affinity": 0.72}, "notes": ["V(NEtMe)3⁺ has 1 new V–C contact at a bonding distance (2.44 Å).", "In the search's def2-SVP, the lowest form with the neutral's bonds is a quartet 0.9 eV higher, which may not be a minimum."]}, {"species": "NEtMe", "name": "ethylmethylaminyl radical", "spins": {"NEtMe": "doublet", "NEtMe⁺": "singlet", "NEtMe⁻": "singlet"}, "in_ωB97M-V_eV": {"adiabatic ionisation energy, to NEtMe⁺ (rearranged)": 5.19, "adiabatic electron affinity": 0.57}, "notes": ["NEtMe⁺ has 1 stretched or broken C–H bond (1.97 Å) and 1 new N–H contact at a bonding distance (1.02 Å).", "In the search's def2-SVP, the lowest form with the neutral's bonds is a triplet 3.6 eV higher, which may not be a minimum."]}], "thresholds": [{"bond dissociation energy at 0 K": "V(NEtMe)4 → V(NEtMe)3 + NEtMe", "eV": {"ωB97M-V": 2.77, "PBE0-D3(BJ)": 2.79, "r²SCAN-D4": 2.93, "B2GP-PLYP-D3(BJ)": 3.27}, "agreement": "They agree on its sign, and span 0.50 eV (18% of ωB97M-V's).", "of_which_eV": {"zero-point": -0.16, "spin–orbit": 0.0}}, {"dissociative ionisation": "e⁻ + V(NEtMe)4 → V(NEtMe)3⁺ (rearranged) + NEtMe + 2 e⁻", "eV": {"ωB97M-V": 8.6, "PBE0-D3(BJ)": 8.45, "r²SCAN-D4": 8.32, "B2GP-PLYP-D3(BJ)": 8.63}, "agreement": "They agree on its sign, and span 0.31 eV (4% of ωB97M-V's).", "of_which_eV": {"zero-point": -0.08, "spin–orbit": 0.0}, "dissociation_energy_of_V(NEtMe)4⁺_into_these_in_ωB97M-V_eV": 2.67}, {"dissociative ionisation": "e⁻ + V(NEtMe)4 → V(NEtMe)3 + NEtMe⁺ (rearranged) + 2 e⁻", "eV": {"ωB97M-V": 7.96, "PBE0-D3(BJ)": 8.06, "r²SCAN-D4": 8.3, "B2GP-PLYP-D3(BJ)": 8.44}, "agreement": "They agree on its sign, and span 0.48 eV (6% of ωB97M-V's).", "of_which_eV": {"zero-point": -0.03, "spin–orbit": 0.0}, "dissociation_energy_of_V(NEtMe)4⁺_into_these_in_ωB97M-V_eV": 2.03}, {"dissociative attachment": "e⁻ + V(NEtMe)4 → V(NEtMe)3⁻ + NEtMe", "eV": {"ωB97M-V": 2.05, "PBE0-D3(BJ)": 2.14, "r²SCAN-D4": 2.47, "B2GP-PLYP-D3(BJ)": 2.72}, "agreement": "They agree on its sign, and span 0.67 eV (33% of ωB97M-V's).", "of_which_eV": {"zero-point": -0.32, "spin–orbit": 0.0}, "dissociation_energy_of_V(NEtMe)4⁻_into_these_in_ωB97M-V_eV": 2.82}, {"dissociative attachment": "e⁻ + V(NEtMe)4 → V(NEtMe)3 + NEtMe⁻", "eV": {"ωB97M-V": 2.2, "PBE0-D3(BJ)": 2.29, "r²SCAN-D4": 2.43, "B2GP-PLYP-D3(BJ)": 2.7}, "agreement": "They agree on its sign, and span 0.50 eV (23% of ωB97M-V's).", "of_which_eV": {"zero-point": -0.24, "spin–orbit": 0.0}, "dissociation_energy_of_V(NEtMe)4⁻_into_these_in_ωB97M-V_eV": 2.97}, {"ion pair": "e⁻ + V(NEtMe)4 → V(NEtMe)3⁻ + NEtMe⁺ (rearranged) + e⁻", "eV": {"ωB97M-V": 7.24, "PBE0-D3(BJ)": 7.42, "r²SCAN-D4": 7.83, "B2GP-PLYP-D3(BJ)": 7.9}, "agreement": "They agree on its sign, and span 0.66 eV (9% of ωB97M-V's).", "of_which_eV": {"zero-point": -0.19, "spin–orbit": 0.0}}]}], "notes": ["In ωB97M-V the lowest dissociative ionisation here is e⁻ + V(NEtMe)4 → V(NEtMe)3 + NEtMe⁺ (rearranged) + 2 e⁻, at 7.96 eV. It's the lowest in the other methods too.", "In ωB97M-V the lowest dissociative attachment here is e⁻ + V(NEtMe)4 → V(NEtMe)3⁻ + NEtMe, at 2.05 eV. Another is lower in r²SCAN-D4 and B2GP-PLYP-D3(BJ)."]}, "structures": [{"species": "V(NEtMe)4", "spin": "doublet", "⟨S²⟩_in_ωB97M-V": 0.76, "in_ωB97X-D3(BJ)": {"parts": [{"part": "V", "count": 1, "Hirshfeld_charge_e": 0.42, "Hirshfeld_spin": 1.0}, {"part": "NEtMe", "count": 4, "distances_Å": {"V–N": 1.854}, "Hirshfeld_charge_e": -0.11, "Hirshfeld_spin": 0.0}], "angles_degrees": {"N–V–N": [109, 110]}, "zero_point_energy_eV": 12.1, "atoms_Å": "V 0.000 0.000 0.000; C -0.356 -1.203 -3.852; C 0.378 -0.307 -2.852; N 0.522 -0.904 -1.532; C 1.516 -1.958 -1.460; H -1.365 -1.447 -3.485; H 0.181 -2.150 -4.019; H -0.456 -0.700 -4.827; H 1.375 -0.041 -3.258; H -0.176 0.639 -2.742; H 1.218 -2.856 -2.033; H 2.496 -1.622 -1.853; H 1.661 -2.267 -0.414; C -1.684 -0.552 3.320; C -0.286 -0.823 2.759; N -0.263 -1.230 1.362; C -0.869 -2.524 1.107; H -2.194 0.216 2.719; H -2.311 -1.457 3.317; H -1.622 -0.195 4.361; H 0.320 0.092 2.855; H 0.216 -1.598 3.374; H -0.374 -3.316 1.702; H -0.763 -2.783 0.043; H -1.947 -2.552 1.348; C 2.924 1.635 2.364; C 2.534 0.742 1.184; N 1.337 1.187 0.486; C 1.508 2.418 -0.263; H 3.174 2.656 2.036; H 3.806 1.227 2.885; H 2.097 1.705 3.088; H 3.385 0.680 0.475; H 2.356 -0.283 1.548; H 0.625 2.599 -0.895; H 1.626 3.298 0.397; H 2.395 2.374 -0.925; C -3.218 1.087 -2.199; C -2.667 0.288 -1.016; N -1.565 0.941 -0.326; C -1.948 2.111 0.440; H -4.027 0.532 -2.701; H -3.629 2.056 -1.878; H -2.426 1.283 -2.939; H -2.312 -0.691 -1.377; H -3.489 0.078 -0.301; H -1.109 2.437 1.072; H -2.813 1.904 1.102; H -2.227 2.963 -0.209"}}, {"species": "V(NEtMe)4⁺", "spin": "singlet", "spins_relaxed": ["singlet", "triplet"], "starts_relaxed": {"by the learned potential": 54, "by DFT": 4}, "in_ωB97X-D3(BJ)": {"parts": [{"part": "V", "count": 1, "Hirshfeld_charge_e": 0.49}, {"part": "NEtMe", "count": 4, "distances_Å": {"V–N": 1.792}, "Hirshfeld_charge_e": 0.13}], "angles_degrees": {"N–V–N": [108, 112]}, "zero_point_energy_eV": 12.188, "atoms_Å": "V 0.000 0.000 0.000; C -2.999 -2.093 0.399; C -1.963 -2.023 -0.719; N -1.405 -0.677 -0.882; C -2.190 0.221 -1.724; H -2.534 -1.855 1.369; H -3.428 -3.104 0.464; H -3.828 -1.389 0.228; H -1.139 -2.722 -0.512; H -2.405 -2.331 -1.682; H -3.230 0.295 -1.365; H -2.205 -0.150 -2.762; H -1.754 1.231 -1.728; C 1.419 -1.420 -3.081; C 1.296 0.023 -2.602; N 1.373 0.138 -1.143; C 2.726 0.205 -0.597; H 2.361 -1.879 -2.744; H 1.402 -1.463 -4.181; H 0.581 -2.024 -2.701; H 2.092 0.651 -3.039; H 0.339 0.450 -2.938; H 2.702 0.207 0.502; H 3.223 1.131 -0.931; H 3.332 -0.654 -0.929; C 1.354 -0.059 3.420; C 0.174 -0.796 2.795; N 0.384 -1.084 1.373; C 1.131 -2.307 1.090; H 1.182 0.102 4.495; H 2.290 -0.628 3.313; H 1.488 0.925 2.944; H -0.011 -1.751 3.315; H -0.742 -0.197 2.899; H 0.556 -3.188 1.421; H 2.102 -2.309 1.613; H 1.320 -2.407 0.011; C 0.238 3.592 -0.757; C 0.504 2.816 0.529; N -0.349 1.630 0.655; C -1.670 1.874 1.226; H 0.476 2.972 -1.636; H 0.862 4.497 -0.798; H -0.814 3.908 -0.828; H 1.556 2.496 0.564; H 0.338 3.455 1.413; H -2.210 2.654 0.662; H -2.276 0.956 1.211; H -1.575 2.205 2.273"}}, {"species": "V(NEtMe)4⁻", "spin": "triplet", "⟨S²⟩_in_ωB97M-V": 2.01, "spins_relaxed": ["singlet", "triplet"], "electronic_energies_of_other_low_spins_over_this_one_eV": {"singlet": {"ωB97M-V": 0.36, "PBE0-D3(BJ)": 0.42, "r²SCAN-D4": 0.53, "B2GP-PLYP-D3(BJ)": 0.45, "note": "This is a mixture of spins (⟨S²⟩ is 0.81 in ωB97M-V), so the pure singlet's gap may differ much. It's probably about twice as large."}}, "starts_relaxed": {"by the learned potential": 74, "by DFT": 6}, "in_ωB97X-D3(BJ)": {"parts": [{"part": "V", "count": 1, "Hirshfeld_charge_e": 0.4, "Hirshfeld_spin": 1.78}, {"part": "NEtMe", "count": 4, "distances_Å": {"V–N": 1.962}, "Hirshfeld_charge_e": -0.35, "Hirshfeld_spin": 0.06}], "angles_degrees": {"N–V–N": [105, 119]}, "zero_point_energy_eV": 11.923, "atoms_Å": "V 0.000 0.000 0.000; C -0.478 -1.282 -3.954; C 0.258 -0.404 -2.930; N 0.415 -1.012 -1.629; C 1.453 -2.014 -1.596; H -1.491 -1.520 -3.589; H 0.051 -2.235 -4.123; H -0.571 -0.771 -4.929; H 1.248 -0.118 -3.363; H -0.305 0.537 -2.809; H 1.215 -2.923 -2.192; H 2.429 -1.633 -1.983; H 1.621 -2.346 -0.558; C -1.617 -0.482 3.234; C -0.221 -0.957 2.798; N -0.112 -1.365 1.414; C -0.810 -2.601 1.143; H -1.939 0.362 2.605; H -2.370 -1.281 3.132; H -1.618 -0.153 4.289; H 0.487 -0.129 2.974; H 0.096 -1.788 3.472; H -0.442 -3.434 1.788; H -0.653 -2.898 0.094; H -1.913 -2.554 1.296; C 2.945 1.719 2.507; C 2.506 0.864 1.308; N 1.297 1.322 0.662; C 1.504 2.522 -0.116; H 3.163 2.757 2.205; H 3.855 1.308 2.981; H 2.143 1.751 3.263; H 3.358 0.818 0.585; H 2.346 -0.172 1.653; H 0.614 2.731 -0.732; H 1.687 3.429 0.503; H 2.373 2.436 -0.812; C -3.318 1.105 -2.280; C -2.701 0.369 -1.081; N -1.596 1.058 -0.454; C -2.009 2.210 0.308; H -4.144 0.522 -2.725; H -3.722 2.088 -1.985; H -2.556 1.275 -3.058; H -2.345 -0.618 -1.425; H -3.516 0.162 -0.344; H -1.171 2.573 0.925; H -2.856 1.986 1.001; H -2.344 3.065 -0.321"}}], "notes_on_the_results": {"doubts": ["In the reference determinant of B2GP-PLYP-D3(BJ), V(NEtMe)3⁺ is a mixture of spins (⟨S²⟩ is 1.00, against 0.75 for a pure doublet), which makes B2GP-PLYP-D3(BJ) less sure."]}, "run_times": ["ωB97X-D3(BJ) relaxations of a neutral species, with its vibrations, and its single points in four functionals and with spin–orbit coupling, and its ions at that structure, its Hartree–Fock orbitals and its dipole in small fields, in PySCF (49 atoms): 13,274 s on 32 vCPUs (AMD EPYC).", "search over the ions' shapes, conformers and spins, with the learned potential OrbMol-v2, 3 runs (12 to 49 atoms): 121 to 1,456 s each on 4 vCPUs (AMD EPYC).", "ωB97X-D3(BJ) relaxations of a cation, with its vibrations, and its single points in four functionals and with spin–orbit coupling, in PySCF (49 atoms): 5,981 s on 32 vCPUs (Intel Xeon).", "ωB97X-D3(BJ) relaxations of an anion, with its vibrations, and its single points in four functionals and with spin–orbit coupling, in PySCF (49 atoms): 15,134 s on 32 vCPUs (AMD EPYC).", "ωB97X-D3(BJ) relaxations of a neutral species, with its vibrations, and its single points in four functionals and with spin–orbit coupling, and its ions at that structure, its Hartree–Fock orbitals and its dipole in small fields, in PySCF (37 atoms): 9,119 s on 16 vCPUs (AMD EPYC).", "ωB97X-D3(BJ) relaxations of a cation, with its vibrations, and its single points in four functionals and with spin–orbit coupling, in PySCF (37 atoms): 5,817 s on 16 vCPUs (Intel Xeon).", "ωB97X-D3(BJ) relaxations of an anion, with its vibrations, and its single points in four functionals and with spin–orbit coupling, in PySCF (37 atoms): 7,648 s on 16 vCPUs (Intel Xeon).", "ωB97X-D3(BJ) relaxations of a neutral species, with its vibrations, and its single points in four functionals and with spin–orbit coupling, and its ions at that structure, its Hartree–Fock orbitals and its dipole in small fields, in PySCF (12 atoms): 809 s on 4 vCPUs (AMD EPYC).", "ωB97X-D3(BJ) relaxations of a cation, with its vibrations, and its single points in four functionals and with spin–orbit coupling, in PySCF (12 atoms): 528 s on 4 vCPUs (AMD EPYC).", "ωB97X-D3(BJ) relaxations of an anion, with its vibrations, and its single points in four functionals and with spin–orbit coupling, in PySCF (12 atoms): 595 s on 4 vCPUs (AMD EPYC)."]}